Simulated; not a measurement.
{"formula": "Hg3FeO2F6", "space_group": "R-3m", "property": "magnetic moments under pressure", "method": {"name": "r²SCAN+U+rVV10 (U = 2.5 eV on Fe), from cells of slightly less and more volume with the shape and atoms relaxed, at 0 K", "program": "dft", "known_error": "In our tests of r²SCAN on three strongly magnetic metals, the net moment's fall with pressure was within 12% of the measured one in two of them, but three times too small in YFe₂, and in 29 crystals whose d ln m/d ln V was 1 or more, another meta-GGA found no magnetic order in half, and typically differed by a factor of two in the rest."}, "notes": ["Its molecules, chains or layers are only weakly bound to one another, so the modulus, and any slope per GPa, is rough.", "The values leave out spin–orbit coupling.", "The remaining notes are on the crystal's structure and ground state.", "r²SCAN+U+rVV10 can choose the wrong magnetic order, or give one to a crystal that really has none."], "caution": "The crystal's structure or ground state is in some doubt; see the notes after the results.", "values": {"log_moment_slope_with_log_volume": 1.5, "hydrostatic_bulk_modulus_GPa": 80.4}, "structure": {"cell": {"a": 7.257, "c": 10.74}, "sites": [["Hg", "9d", 0.5, 0, 0.5], ["Fe", "3b", 0, 0, 0.5], ["O", "6c", 0, 0, 0.163], ["F", "18h", 0.1269, 0.8731, 0.6012]], "relaxed_in": "r²SCAN+U+rVV10 (U = 2.5 eV on Fe)", "starting_structure": "a calculated one, made by putting other elements into a structure from the Materials Project or the Crystallography Open Database and relaxing it with the learned potential PET-OMat"}, "ground_state": {"method": "r²SCAN+U+rVV10", "program": "dft", "energy_above_hull_meV_per_atom": 65, "magnetic_order": "ferromagnetic"}, "notes_on_the_results": {"notes": ["With 2% less and more volume (steps of 0.02 in ln V), and the shape and atoms relaxed, in the same magnetic order, the pressure changes by +1.66 and −1.56 GPa, which is a bulk modulus of 80.4 GPa. Each 1% of volume changes a by 0.25% and c by 0.50%.", "The integral of the spin density's size, which is 0.49 μB per atom, changes by −3.35% when squeezed and by +2.67% when stretched, so d ln m/d ln V is 1.50. The net moment changes by −0.243 and +0.169 μB per formula unit.", "The remaining notes are on the crystal's structure and ground state.", "The ground state's Fermi level lies about 0.5 eV below a gap of about 1.2 eV, with 1 hole between them for every 12 atoms.", "The crystal comes out as a metal with its U, which suits insulators: a U favours moments, and an order of charges or orbitals that would open a gap can be missed."]}, "run_times": {"this_property": ["r²SCAN+U+rVV10 relaxation in a fixed cell, 5 runs (12 atoms, 9×9×9 k-mesh, spin-polarised): from 23 s (1 step) to 34 s (3 steps) on 16 vCPUs (Intel Xeon), summing to 2.4 min."]}}